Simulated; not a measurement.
{"formula": "P4S3", "space_group": "Pnma", "property": "relaxed structure and ground state", "method": {"name": "r²SCAN+rVV10", "program": "dft", "in_general": "The crystal is relaxed with density functional theory in a plane-wave PAW code, using r²SCAN+rVV10, with spin. That is r²SCAN, a meta-GGA functional, with the nonlocal rVV10 term for dispersion forces. DFT starts from a learned potential's guess (PET-MAD or PET-OMat) where that lies near the starting structure, and from the starting structure too where the guess goes far. A few collinear magnetic orders are tried wherever a moment survives, and the relaxation keeps the starting symmetry unless such an order lowers it. All this is at 0 K, for perfectly ordered crystals, without zero-point energy, spin–orbit coupling or a Hubbard U."}, "structure": {"cell": {"a": 10.435, "b": 9.567, "c": 13.736}, "sites": [["P", "4c", 0.0192, 0.25, 0.0055], ["P", "4c", 0.078, 0.25, 0.2414], ["P", "4c", 0.2124, 0.25, 0.6807], ["P", "4c", 0.4655, 0.25, 0.9695], ["P", "8d", 0.0477, 0.1331, 0.7471], ["P", "8d", 0.2327, 0.1326, 0.1623], ["S", "4c", 0.1677, 0.25, 0.5314], ["S", "4c", 0.4257, 0.25, 0.358], ["S", "8d", 0.067, 0.5813, 0.3728], ["S", "8d", 0.1479, 0.0823, 0.0287]], "relaxed_in": "r²SCAN+rVV10", "starting_structure": "a calculated one from the Materials Project", "before_relaxation": {"space_group": "Pnma", "cell": {"a": 10.702, "b": 9.864, "c": 14.258}, "sites": [["P", "4c", 0.0228, 0.25, 0.0097], ["P", "4c", 0.0797, 0.25, 0.2358], ["P", "4c", 0.208, 0.25, 0.6789], ["P", "4c", 0.4683, 0.25, 0.965], ["P", "8d", 0.048, 0.137, 0.7428], ["P", "8d", 0.2301, 0.1366, 0.16], ["S", "4c", 0.1651, 0.25, 0.5357], ["S", "4c", 0.4315, 0.25, 0.3595], ["S", "8d", 0.0634, 0.5868, 0.3724], ["S", "8d", 0.1475, 0.0875, 0.0318]]}}, "values": {"volume_Å3_per_atom": 24.49, "density_g_per_cm3": 2.13, "formation_energy_eV_per_atom": -0.153, "cohesive_energy_eV_per_atom": 3.5, "band_gap_eV": 2.68, "least_direct_gap_eV": 2.69, "magnetic_order": "none"}, "notes_on_the_results": {"notes": ["Relaxed P₄S₃: space group Pnma, 56 atoms in the primitive cell, 24.49 Å³ per atom, 2.13 g/cm³", "Neighbours: P1 and P4 have 3 S at 2.11 to 2.12 Å. P2, P3, P5 and P6 have 1 S at 2.09 to 2.10 Å and 2 P at 2.24 to 2.25 Å. S1, S2, S3 and S4 have 2 P at 2.09 to 2.12 Å (103° apart).", "The strongest bonds, judged by their lengths, form separate P₄S₃ groups, and the shortest contact between those is P–S at 3.54 Å.", "DFT ends in this structure both from the starting structure and from a learned potential's guess.", "Formation energy: −0.153 eV per atom, from black P (space group Cmce; measured enthalpies usually start from red P or else from white P, which lies higher) and orthorhombic S₈ (space group Fddd).", "Cohesive energy: 3.50 eV per atom, from free atoms. The elements' own are P 3.55, S 3.08. The calculated values leave out spin–orbit coupling, which lowers the cohesive energy of this crystal by 0.01 eV per atom, to 3.49. That estimate has only the changes in the elements' own cohesive energies.", "Magnetism: no moments survive from a start with parallel spins.", "Band gap (r²SCAN+rVV10): 2.68 eV, indirect, from Γ to a point near k = (0, 0.32, 0). At their nearest, the two edges' k-points lie 0.21 Å⁻¹ apart. The least direct gap is 2.69 eV, at a point near k = (0, 0.39, 0). Here k is in the reciprocal axes of the conventional cell."]}, "run_times": {"this_calculation": ["The learned potential PET-MAD, first guess at the structure, which DFT may not use (56 atoms): 13 s on 4 vCPUs (Intel Xeon).", "r²SCAN+rVV10 single point, 2 runs (56 atoms, 8 k-points, spin-polarised): 19 to 36 s each on 16 vCPUs (AMD EPYC).", "r²SCAN+rVV10 relaxation, 5 runs (56 atoms): from 18 s (8 k-points, 2 steps) to 37 s (4 k-points, 6 steps) on 16 vCPUs, summing to 2.3 min.", "r²SCAN+rVV10 single point with band energies, 4 runs (56 atoms, 8 k-points): from 12 s (bands at 8 k-points) to 60 s (bands at 53 k-points) on 16 vCPUs, summing to 2.1 min.", "Together these used 85 vCPU-minutes."]}}